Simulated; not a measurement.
{"formula": "CaAu2", "space_group": "P6/mmm", "property": "electric field gradients and quadrupole couplings", "method": {"name": "r²SCAN", "program": "dft", "known_error": "These runs use's own PAW data, which differ from the ground state's."}, "notes": ["The gradients are for atoms at rest. Vzz is the tensor's principal value of largest size. A coupling is the size of eQVzz/h, for the isotope's tabulated quadrupole moment Q (Stone, IAEA, INDC(NDS)-0833, 2021).", "Spin–orbit coupling is left out, which can move the gradients at and beside Au. In our tests it moved some heavy elements' by next to nothing, and Bi's in Bi₂Se₃ by over half."], "caution": "Some of these results are doubtful; see the notes after them.", "structure": {"cell": {"a": 4.694, "c": 3.551}, "sites": [["Ca", "1a", 0, 0, 0], ["Au", "2d", "1/3", "2/3", 0.5]], "relaxed_in": "r²SCAN", "starting_structure": "a calculated one from the Alexandria database"}, "values": {"sites": {"Ca": {"Vzz_1e21_V_per_m2": 0.17, "asymmetry": 0.0, "isotope": "43Ca", "quadrupole_coupling_size_MHz": 0.163, "highest_NQR_line_MHz": 0.035}, "Au": {"Vzz_1e21_V_per_m2": 24.4, "asymmetry": 0.0, "Vzz_axis": "along c", "isotope": "197Au", "quadrupole_coupling_size_MHz": 322, "highest_NQR_line_MHz": 161}}}, "ground_state": {"method": "r²SCAN", "program": "dft", "energy_above_hull_meV_per_atom": 17, "magnetic_order": "none"}, "notes_on_the_results": {"notes": ["By Löwdin's projections in the DFT code, Au's d orbitals hold 9.75 electrons, and dxy + dx²−y² − (dxz + dyz)/2 − dz² is −0.04, with z along the axis of Vzz. These counts move charge from anions to cations, so they compare only between sites with like neighbours, and to about 0.03 electron. A positive imbalance makes Vzz more positive, but uneven p orbitals, which aren't counted, often outweigh it.", "The gradient at Au is less sure than the known error says. Those of linear gold(I) were 11 to 38% too small, and those of square-planar gold(III) up to 1.9 mm/s off, most of all where the measured one is near zero.", "At Ca, a coarser mesh of k-points may change the gradient by up to a quarter, or by 0.04 × 10²¹ V/m² where it is small.", "The remaining notes are on the crystal's structure and ground state.", "The crystal lies 17 meV per atom above another structure of this formula, a measured one (COD 1510368) in space group Imma."]}, "run_times": {"this_property": ["r²SCAN single point with electric field gradients (3 atoms, 17,856 k-points): 83 s on 4 vCPUs (Intel Xeon).", "r²SCAN single point with electric field gradients on a coarser k-mesh as a check (3 atoms, 6,900 k-points): 23 s on 4 vCPUs (Intel Xeon).", "r²SCAN single point (3 atoms, 3,724 k-points): 23 s on 4 vCPUs (Intel Xeon).", "Together these used 8.6 vCPU-minutes."]}}